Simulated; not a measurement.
{"formula": "YZnInS3", "space_group": "Cmcm", "property": "band gap under pressure", "method": {"name": "r²SCAN, from cells of slightly less and more volume with the shape and atoms relaxed, at 0 K", "program": "dft", "known_error": "In our tests of r²SCAN on nine mostly stiff crystals without moments, the gap's dE/d ln V was on average 1.0 eV from the measured one and its dE/dP 7 meV per GPa, though a soft crystal's error per GPa can be many times that."}, "notes": ["The remaining notes are on the crystal's structure and ground state.", "The gap in r²SCAN is typically 20 to 30% too narrow, by our tests."], "caution": "Some of these results are doubtful; see the notes after them.", "structure": {"cell": {"a": 3.947, "b": 14.125, "c": 10.552}, "sites": [["Y", "4a", 0, 0, 0], ["Zn", "4c", 0, 0.4625, 0.25], ["In", "4c", 0, 0.7491, 0.25], ["S", "4c", 0, 0.0611, 0.25], ["S", "8f", 0, 0.3751, 0.0658]], "relaxed_in": "r²SCAN", "starting_structure": "a calculated one from the Open Quantum Materials Database"}, "values": {"gap_slope_with_pressure_meV_per_GPa": -83.9, "gap_slope_with_log_volume_eV": 2.31, "least_direct_gap_slope_with_log_volume_eV": 3.2, "hydrostatic_bulk_modulus_GPa": 27.6}, "ground_state": {"method": "r²SCAN", "program": "dft", "energy_above_hull_meV_per_atom": 96, "band_gap_eV": 2.2, "magnetic_order": "none"}, "notes_on_the_results": {"notes": ["With 2% less and more volume (steps of 0.02 in ln V), and the shape and atoms relaxed, the pressure changes by +0.59 and −0.51 GPa, which is a bulk modulus of 27.6 GPa. Each 1% of volume changes a by 0.13%, b by 0.66% and c by 0.21%.", "The r²SCAN gap changes by −48 meV when squeezed and by +44 meV when stretched, so dE/d ln V is 2.31 eV and dE/dP is −83.9 meV per GPa.", "The least direct gap changes by −66 meV when squeezed and by +62 meV when stretched, so its dE/d ln V is 3.20 eV and its dE/dP is −116.0 meV per GPa.", "Its elastic constants didn't settle whether the structure is mechanically stable, and these results are for it with its symmetry kept."]}, "run_times": {"this_property": ["r²SCAN relaxation in a fixed cell, 6 runs (12 atoms, 144 k-points): from 5 s (1 step) to 21 s (4 steps) on 16 vCPUs, summing to 64 s.", "r²SCAN single point with band energies, 3 runs (12 atoms, 48 k-points, bands at 32 k-points): 14 s each on 4 vCPUs (Intel Xeon), summing to 42 s.", "Together these used 20 vCPU-minutes."]}}